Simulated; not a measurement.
{"formula": "PtRuO4", "space_group": "Cmmm", "property": "magnetic ground state among collinear orders", "method": {"name": "r²SCAN", "program": "dft", "known_error": "On oxides and halides that come out as metals without a U in our tests, it told rightly whether a magnet has a net moment or is an antiferromagnet in 25 of 44, and gave moments to 32 of 38 that have no magnetic order. Its competing phases and elements may have used any of our builds. Put on one zero, their energies agreed within 0.13 meV per atom in nine of ten, but about one magnetic run in fifty ended in another state."}, "notes": ["The moments are spins alone, and a site's is that within a sphere whose radius is about 0.4 of its atom's shortest bond. That holds only a third to three quarters of a 4d or 5d ion's spin.", "A label such as O2 counts that element's sites, in the structure's order.", "The values with spin–orbit coupling rest on a further run, with no atom moved and the spins started along c. All the others leave it out.", "The ground state's two gaps alone don't show whether spin–orbit coupling has inverted the bands.", "Without a U, r²SCAN can turn an insulating oxide or halide with moments into a metal.", "The magnetic orders were compared without spin–orbit coupling, which is strong on Ru, and can change which is lowest.", "r²SCAN can give a metal moments that are too large, or that the real one lacks, and can choose the wrong order."], "caution": "Some of these results are doubtful; see the notes after them.", "structure": {"cell": {"a": 6.388, "b": 6.422, "c": 3.136}, "sites": [["Pt", "2a", 0, 0, 0], ["Ru", "2c", 0.5, 0, 0.5], ["O", "4g", 0.3114, 0, 0], ["O", "4j", 0, 0.1944, 0.5]], "relaxed_in": "r²SCAN", "starting_structure": "a calculated one from the Open Quantum Materials Database"}, "values": {"magnetic_order": "antiferromagnetic", "kind_of_order_is_decided_in_this_method": true, "net_moment_μB_per_formula_unit": 0.0, "site_moments_μB": {"Ru": [0.93, -0.93], "O2": [0.07, -0.07]}, "with_spin_orbit": {"sizes_of_spin_moments_μB": {"Ru": 0.92}}, "without_it_on_the_same_k_points": {"sizes_of_spin_moments_μB": {"Ru": 0.93}}, "list_of_orders": [{"order": "the ground state's order (spins opposed in all of the Ru–Ru pairs at 3.14 Å and all at 4.52 Å)", "energy_meV_per_magnetic_atom": -80}, {"order": "spins opposed in all of the Ru–Ru pairs at 3.14 Å and none at 4.52 Å", "energy_meV_per_magnetic_atom": -70}, {"order": "spins opposed in half of the Ru–Ru pairs at 3.14 Å and none at 4.52 Å", "energy_meV_per_magnetic_atom": -26}, {"order": "spins opposed in half of the Ru–Ru pairs at 3.14 Å and all at 4.52 Å", "energy_meV_per_magnetic_atom": -18.7}, {"order": "parallel spins (0.6 μB on Ru)", "energy_meV_per_magnetic_atom": 0}]}, "ground_state": {"method": "r²SCAN", "program": "dft", "energy_above_hull_meV_per_atom": 7}, "notes_on_the_results": {"notes": ["By their coarse meshes of k-points, the list's energies can be several meV off.", "The crystal's relaxation began in space group P2/m with 6 atoms in the primitive cell, and ended within 0.03 Å of the higher symmetry of space group Cmmm.", "The crystal lies 7 meV per atom above another structure of this formula, one from Alexandria in space group I4_1md.", "Spins are opposed in all of the Ru–Ru pairs at 3.14 Å and in all at 4.53 Å.", "This is the lowest state found from ten collinear starts. The list's distances and energies, per Ru, are from rougher runs with fewer k-points, on the structure relaxed from parallel spins. With the two compared states relaxed and with the full k-points, this state lies 84 meV per Ru below parallel spins. The list leaves out further states, from +0.5 up."]}}